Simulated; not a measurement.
{"formula": "MnPd6Al", "space_group": "P4/mmm", "property": "optical response and colour of a metal", "method": {"name": "r²SCAN", "program": "dft", "known_error": "In our tests on 21 metals, its reflectance near 633 nm missed the measured one by 4 percentage points in the median, but by 19 to 28 in copper, TiN and AuAl₂, and in an earlier test by 38 in VN."}, "notes": ["The spectrum is that of independent particles, without local fields or spin–orbit coupling. The free electrons' damping isn't calculated, but taken as 0.1 eV. The transitions between bands are smeared by 0.1 eV, and their lifetimes, which would smooth peaks and dips, are left out.", "A reflectance is a flat surface's at normal incidence, and the colour is that of its mirror reflection in daylight. They and ε are means over polarisations. The film is free-standing and has that mean ε, and the sunlight is AM1.5G. The sphere is far smaller than the wavelength, and a value for a range is a mean over photon energy. The dip is the lowest clear local minimum from 390 to 750 nm, and its place is only rough.", "These are the figures of the magnetic order that is given, and can change much with that order. The plasma energy and colour can be far off if the moments are false.", "The lowest plasmon is taken as the first energy at which ε₁ rises through zero with an ε₂ under 2, or under 5 if that zero is sharp.", "The remaining notes are on the crystal's structure and ground state.", "r²SCAN can give a metal moments that are too large, or that the real one lacks, and can choose the wrong order."], "structure": {"cell": {"a": 3.903, "c": 7.699}, "sites": [["Mn", "1a", 0, 0, 0], ["Pd", "1c", 0.5, 0.5, 0], ["Pd", "1d", 0.5, 0.5, 0.5], ["Pd", "4i", 0, 0.5, 0.2543], ["Al", "1b", 0, 0, 0.5]], "relaxed_in": "r²SCAN", "starting_structure": "a calculated one from the Alexandria database"}, "values": {"unscreened_plasma_energy_of_free_electrons_eV": 5.26, "polarisation_of_plasmon_and_onset": "none, as they are those of the mean ε", "lowest_plasmon_eV": null, "interband_onset_eV": null, "reflectance_percent": {"450 nm": 63, "550 nm": 60, "633 nm": 57, "650 nm": 57}, "permittivity_at_633_nm": {"ε1": -1.1, "ε2": 23}, "dip_in_reflectance": {"wavelength_nm": 650, "reflectance_percent": 57}, "interband_ε2": {"0.5 eV": 63, "0.75 eV": 42, "1 eV": 30, "1.25 eV": 24, "1.5 eV": 24, "2 eV": 23, "3 eV": 11, "5 eV": 5.6}, "plasmonic_quality_−ε1/ε2_at_633_nm": 0.05, "colour_CIELAB": {"L*": 82, "a*": -3, "b*": -2, "C*": 4}, "sunlight_absorbed_by_an_opaque_piece_percent": 36, "daylight_through_a_10_nm_film_percent": 18, "width_of_hyperbolic_range_eV": 0.0, "absorption_of_a_small_sphere_in_water_um2_per_um3": {"400 to 700 nm": 15, "700 to 1350 nm": 5.3}, "mean_interband_ε2_from_800_to_2500_nm": 34}, "ground_state": {"method": "r²SCAN", "program": "dft", "energy_above_hull_meV_per_atom": 27, "magnetic_order": "ferromagnetic"}, "notes_on_the_results": {"notes": ["The free electrons' plasma energy is 5.26 eV (5.3 across c and 5.2 along c). The mean ε₁ first rises through zero at 7.44 eV, but with an ε₂ of 3.0 that is too damped to count as a plasmon. With such a loss a zero counts only if its width is under a fifth of its energy, and this one's width is more than that energy. The mean ε has no plasmon up to 24 eV.", "The mean ε₂ of the transitions between bands is already over 1 at 0.3 eV, the lowest energy that is looked at, so no onset is given.", "At 633 nm, depending on the polarisation, it reflects 56% across c and 58% along c, a contrast of 2 points.", "The absorption of a small sphere of it in water has no strong, clear peak between 0.5 and 5 eV, but rises to 89 μm² per μm³ by 5 eV. The sphere's plasmon needs ε₁ near −3.5 and a small ε₂.", "From 7.37 eV to 7.61 eV, ε₁ is negative for one polarisation and positive for another. But to count as hyperbolic it has to be larger in size than ε₂ in both, and no such range is 0.05 eV wide. Within that stretch it comes nearest at 7.48 eV, where ε is 0.10 + 3.0i across c and −0.12 + 3.0i along c."]}, "run_times": {"this_property": ["r²SCAN single point with independent-particle optics (8 atoms, 784 k-points, 196-point k-mesh for the optics, 139 bands, k·p interpolation between the k-points, spin-polarised): 2.6 min on 4 vCPUs (AMD EPYC)."]}}